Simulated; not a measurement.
{"formula": "V3Mo2Ru", "space_group": "P4/mmm", "property": "optical response and colour of a metal", "method": {"name": "r²SCAN", "program": "dft", "known_error": "In our tests on 21 metals, its reflectance near 633 nm missed the measured one by 4 percentage points in the median, but by 19 to 28 in copper, TiN and AuAl₂, and in an earlier test by 38 in VN."}, "notes": ["The spectrum is that of independent particles, without local fields or spin–orbit coupling. The free electrons' damping isn't calculated, but taken as 0.1 eV. The transitions between bands are smeared by 0.1 eV, and their lifetimes, which would smooth peaks and dips, are left out.", "A reflectance is a flat surface's at normal incidence, and the colour is that of its mirror reflection in daylight. They and ε are means over polarisations. The film is free-standing and has that mean ε, and the sunlight is AM1.5G. The sphere is far smaller than the wavelength, and a value for a range is a mean over photon energy. The dip is the lowest clear local minimum from 390 to 750 nm, and its place is only rough.", "The lowest plasmon is taken as the first energy at which ε₁ rises through zero with an ε₂ under 2, or under 5 if that zero is sharp. The strongest peak of energy loss can lie far higher. Over 8 eV ε₁ often grazes zero, so the plasmon can be many eV wide, and another zero could have counted. Its energy hasn't been tested against measurement."], "caution": "The crystal's structure or ground state is in some doubt; see the notes after the results.", "values": {"unscreened_plasma_energy_of_free_electrons_eV": 6.13, "least_unscreened_plasma_energy_over_polarisations_eV": 5.59, "polarisation_of_plasmon_and_onset": "across c", "lowest_plasmon_eV": 11.09, "interband_onset_eV": null, "reflectance_percent": {"450 nm": 59, "550 nm": 61, "633 nm": 63, "650 nm": 63}, "permittivity_at_633_nm": {"ε1": 0.29, "ε2": 37}, "dip_in_reflectance": {"wavelength_nm": 400, "reflectance_percent": 59}, "interband_ε2": {"0.5 eV": 56, "0.75 eV": 53, "1 eV": 52, "1.25 eV": 41, "1.5 eV": 35, "2 eV": 36, "3 eV": 26, "5 eV": 14}, "colour_CIELAB": {"L*": 83, "a*": 1, "b*": 2, "C*": 2}, "sunlight_absorbed_by_an_opaque_piece_percent": 34, "daylight_through_a_10_nm_film_percent": 13, "width_of_hyperbolic_range_eV": 0.0, "absorption_of_a_small_sphere_in_water_um2_per_um3": {"400 to 700 nm": 8.7, "700 to 1350 nm": 3.5}, "mean_interband_ε2_from_800_to_2500_nm": 47}, "structure": {"cell": {"a": 3.03, "c": 9.142}, "sites": [["V", "1a", 0, 0, 0], ["V", "2g", 0, 0, 0.3343], ["Mo", "2h", 0.5, 0.5, 0.1691], ["Ru", "1d", 0.5, 0.5, 0.5]], "relaxed_in": "r²SCAN", "starting_structure": "a calculated one from the Alexandria database"}, "ground_state": {"method": "r²SCAN", "program": "dft", "energy_above_hull_meV_per_atom": 25, "magnetic_order": "none"}, "notes_on_the_results": {"notes": ["The free electrons' plasma energy is 6.13 eV (6.4 across c and 5.6 along c). The plasmon is given for light polarised across c, where the crystal conducts best. That polarisation's ε₁ first rises through zero at 1.61 eV, but with an ε₂ of 34 that is too damped to count as a plasmon. The lowest zero that is sharp, or has little loss, is the plasmon at 11.09 eV.", "Up to 8 eV, the mean ε₂ of the transitions between bands has a local peak of 3.9 at 7.4 eV. For light polarised across c, the ε₂ of the transitions between bands is already over 1 at 0.3 eV, the lowest energy that is looked at, so no onset is given. A clear window, in which it stays under 1 just above the plasmon, is looked for only where the plasmon lies under 5 eV.", "At 633 nm, by axis, ε is 2.5 + 36i across c and −4.2 + 37i along c. Depending on the polarisation, it reflects 62% across c and 65% along c, a contrast of 3 points.", "The absorption of a small sphere of it in water has no strong, clear peak between 0.5 and 5 eV, but rises to 29 μm² per μm³ by 5 eV. The sphere's plasmon needs ε₁ near −3.5 and a small ε₂.", "From 2.53 eV to 3.30 eV, ε₁ is negative for one polarisation and positive for another, and that is the widest of several such stretches. But to count as hyperbolic it has to be larger in size than ε₂ in both, and no such range is 0.05 eV wide. Within that stretch it comes nearest at 3.16 eV, where ε is −2.6 + 27i across c and 2.6 + 27i along c.", "The remaining notes are on the crystal's structure and ground state.", "Another structure of this formula, one from Alexandria in space group Cmmm, lies 22 meV per atom below the crystal."]}, "run_times": {"this_property": ["r²SCAN single point with independent-particle optics (6 atoms, 726 k-points, 363-point k-mesh for the optics, 100 bands, k·p interpolation between the k-points): 43 s on 4 vCPUs (AMD EPYC)."]}}